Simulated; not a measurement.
{"series": "on several surfaces: first SiH(NMe₂)₃ binds at X–H and loses NMe₂ as HNMe₂; and in this step H₂O replaces the grafted group's NMe₂ with OH, releasing HNMe₂", "what_changes": "the surface", "about": "These values are gathered from the members' own records, and the series may have further members that aren't given here. A pair of members is compared in the methods that have both. The methods disagree on it if two put it in opposite orders, each by more than any stated margin, and it's otherwise too close to tell if one is within that margin. Signs are counted likewise. A percentage is null where the mean size is within the margin. Agreement between methods doesn't show that they're right.", "quantities": [{"quantity": "the barrier from the lowest earlier minimum on the surface to the saddle, in eV", "methods_and_checks": ["Plane-wave PAW DFT on slabs in the DFT code, with no zero-point terms. A learned potential proposed the structures, r²SCAN+rVV10 converged them, and any other method is a single point on those. This sort of step missed our check against measurements. Against 4 measured apparent activation energies, of silanes with silica's OH and of water with Al–CH₃, with zero-point terms added, r²SCAN+rVV10 was off by 0.27 eV on average (31% of their mean size), and too low in 2. On the same structures the error was 0.26 eV (30%) in HSE06-D3(BJ), 0.28 eV (33%) in rev-vdW-DF2, 0.48 eV (56%) in RPBE. Of 5 differences over 0.3 eV between those cases, r²SCAN+rVV10 had the right sign in 3, and was off by 0.45 eV (55%) on average. One reference was measured in supercritical CO₂, and one is our slope through two measured rates. No barrier of a metal precursor, or on a nitride, was checked. As a rough test of energies, one molecule's ligand exchanges in r²SCAN+rVV10 released this share of a whole cycle's measured heat, which includes the film's condensation: 72% for Al₂O₃. RPBE has no dispersion term, so can put a state that dispersion binds, as it does a large adsorbed molecule, far too high. The methods' agreement is therefore also counted without it. A value “on a cluster” is a hybrid's on the slab, corrected to the named method on a cluster that is cut from it, and so isn't independent of that hybrid's."], "members": [{"member": "amorphous SiO₂ with 4.1 OH per nm²", "note": "Its own record lists a doubt. It lies at whichever site of one amorphous patch its own search chose, so a difference from another member can be that of their sites.", "r²SCAN+rVV10": 0.43, "CCSD(T) on a cluster": 0.51, "HSE06-D3(BJ)": 0.57, "rev-vdW-DF2": 0.46, "RPBE": 0.45, "ωB97M-V": 0.48}, {"member": "α-cristobalite SiO₂(101) with 4.9 single silanols per nm²", "note": "Its own record lists a doubt.", "r²SCAN+rVV10": 0.84, "CCSD(T) on a cluster": 0.97, "HSE06-D3(BJ)": 1.0, "rev-vdW-DF2": 0.88, "RPBE": 1.17, "ωB97M-V": 0.92}], "agreement": {"margin": 0.03, "all methods but CCSD(T) on a cluster and RPBE": {"on_each_member's_sign": {"agree": 2, "disagree": 0}, "on_each_pair's_order": {"agree": 1, "disagree": 0}}, "all methods": {"on_each_member's_sign": {"agree": 2, "disagree": 0}, "on_each_pair's_order": {"agree": 1, "disagree": 0}}, "HSE06-D3(BJ) against r²SCAN+rVV10": {"on_each_member's_sign": {"agree": 2, "disagree": 0}, "on_each_pair's_order": {"agree": 1, "disagree": 0}, "mean_difference": 0.15, "mean_absolute_difference_as_percent_of_the_mean_size": 23.6, "mean_absolute_difference_in_changes_between_members_as_percent_of_their_mean_size": 4.9}, "rev-vdW-DF2 against r²SCAN+rVV10": {"on_each_member's_sign": {"agree": 2, "disagree": 0}, "on_each_pair's_order": {"agree": 1, "disagree": 0}, "mean_difference": 0.035, "mean_absolute_difference_as_percent_of_the_mean_size": 5.5, "mean_absolute_difference_in_changes_between_members_as_percent_of_their_mean_size": 2.4}, "ωB97M-V against r²SCAN+rVV10": {"on_each_member's_sign": {"agree": 2, "disagree": 0}, "on_each_pair's_order": {"agree": 1, "disagree": 0}, "mean_difference": 0.065, "mean_absolute_difference_as_percent_of_the_mean_size": 10.2, "mean_absolute_difference_in_changes_between_members_as_percent_of_their_mean_size": 7.3}, "CCSD(T) on a cluster against r²SCAN+rVV10": {"on_each_member's_sign": {"agree": 2, "disagree": 0}, "on_each_pair's_order": {"agree": 1, "disagree": 0}, "mean_difference": 0.105, "mean_absolute_difference_as_percent_of_the_mean_size": 16.5, "mean_absolute_difference_in_changes_between_members_as_percent_of_their_mean_size": 12.2}, "RPBE against r²SCAN+rVV10": {"on_each_member's_sign": {"agree": 2, "disagree": 0}, "on_each_pair's_order": {"agree": 1, "disagree": 0}, "mean_difference": 0.175, "mean_absolute_difference_as_percent_of_the_mean_size": 27.6, "mean_absolute_difference_in_changes_between_members_as_percent_of_their_mean_size": 75.6}}}, {"quantity": "the largest rise on the whole way from the reactants to the products, any desorption included, in eV", "methods_and_checks": ["Plane-wave PAW DFT on slabs in the DFT code, with no zero-point terms. A learned potential proposed the structures, r²SCAN+rVV10 converged them, and any other method is a single point on those. This sort of step missed our check against measurements. Against 4 measured apparent activation energies, of silanes with silica's OH and of water with Al–CH₃, with zero-point terms added, r²SCAN+rVV10 was off by 0.27 eV on average (31% of their mean size), and too low in 2. On the same structures the error was 0.26 eV (30%) in HSE06-D3(BJ), 0.28 eV (33%) in rev-vdW-DF2, 0.48 eV (56%) in RPBE. Of 5 differences over 0.3 eV between those cases, r²SCAN+rVV10 had the right sign in 3, and was off by 0.45 eV (55%) on average. One reference was measured in supercritical CO₂, and one is our slope through two measured rates. No barrier of a metal precursor, or on a nitride, was checked. As a rough test of energies, one molecule's ligand exchanges in r²SCAN+rVV10 released this share of a whole cycle's measured heat, which includes the film's condensation: 72% for Al₂O₃. RPBE has no dispersion term, so can put a state that dispersion binds, as it does a large adsorbed molecule, far too high. The methods' agreement is therefore also counted without it. A value “on a cluster” is a hybrid's on the slab, corrected to the named method on a cluster that is cut from it, and so isn't independent of that hybrid's."], "members": [{"member": "amorphous SiO₂ with 4.1 OH per nm²", "note": "Its own record lists a doubt. It lies at whichever site of one amorphous patch its own search chose, so a difference from another member can be that of their sites.", "r²SCAN+rVV10": 0.43, "CCSD(T) on a cluster": 0.51, "HSE06-D3(BJ)": 0.57, "rev-vdW-DF2": 0.46, "RPBE": 0.45, "ωB97M-V": 0.48}, {"member": "α-cristobalite SiO₂(101) with 4.9 single silanols per nm²", "note": "Its own record lists a doubt.", "r²SCAN+rVV10": 0.84, "CCSD(T) on a cluster": 0.97, "HSE06-D3(BJ)": 1.0, "rev-vdW-DF2": 0.88, "RPBE": 1.17, "ωB97M-V": 0.92}], "agreement": {"margin": 0.03, "all methods but CCSD(T) on a cluster and RPBE": {"on_each_member's_sign": {"agree": 2, "disagree": 0}, "on_each_pair's_order": {"agree": 1, "disagree": 0}}, "all methods": {"on_each_member's_sign": {"agree": 2, "disagree": 0}, "on_each_pair's_order": {"agree": 1, "disagree": 0}}, "HSE06-D3(BJ) against r²SCAN+rVV10": {"on_each_member's_sign": {"agree": 2, "disagree": 0}, "on_each_pair's_order": {"agree": 1, "disagree": 0}, "mean_difference": 0.15, "mean_absolute_difference_as_percent_of_the_mean_size": 23.6, "mean_absolute_difference_in_changes_between_members_as_percent_of_their_mean_size": 4.9}, "rev-vdW-DF2 against r²SCAN+rVV10": {"on_each_member's_sign": {"agree": 2, "disagree": 0}, "on_each_pair's_order": {"agree": 1, "disagree": 0}, "mean_difference": 0.035, "mean_absolute_difference_as_percent_of_the_mean_size": 5.5, "mean_absolute_difference_in_changes_between_members_as_percent_of_their_mean_size": 2.4}, "ωB97M-V against r²SCAN+rVV10": {"on_each_member's_sign": {"agree": 2, "disagree": 0}, "on_each_pair's_order": {"agree": 1, "disagree": 0}, "mean_difference": 0.065, "mean_absolute_difference_as_percent_of_the_mean_size": 10.2, "mean_absolute_difference_in_changes_between_members_as_percent_of_their_mean_size": 7.3}, "CCSD(T) on a cluster against r²SCAN+rVV10": {"on_each_member's_sign": {"agree": 2, "disagree": 0}, "on_each_pair's_order": {"agree": 1, "disagree": 0}, "mean_difference": 0.105, "mean_absolute_difference_as_percent_of_the_mean_size": 16.5, "mean_absolute_difference_in_changes_between_members_as_percent_of_their_mean_size": 12.2}, "RPBE against r²SCAN+rVV10": {"on_each_member's_sign": {"agree": 2, "disagree": 0}, "on_each_pair's_order": {"agree": 1, "disagree": 0}, "mean_difference": 0.175, "mean_absolute_difference_as_percent_of_the_mean_size": 27.6, "mean_absolute_difference_in_changes_between_members_as_percent_of_their_mean_size": 75.6}}}, {"quantity": "the saddle's energy from the gas, in eV", "methods_and_checks": ["Plane-wave PAW DFT on slabs in the DFT code, with no zero-point terms. A learned potential proposed the structures, r²SCAN+rVV10 converged them, and any other method is a single point on those. This sort of step missed our check against measurements. Against 4 measured apparent activation energies, of silanes with silica's OH and of water with Al–CH₃, with zero-point terms added, r²SCAN+rVV10 was off by 0.27 eV on average (31% of their mean size), and too low in 2. On the same structures the error was 0.26 eV (30%) in HSE06-D3(BJ), 0.28 eV (33%) in rev-vdW-DF2, 0.48 eV (56%) in RPBE. Of 5 differences over 0.3 eV between those cases, r²SCAN+rVV10 had the right sign in 3, and was off by 0.45 eV (55%) on average. One reference was measured in supercritical CO₂, and one is our slope through two measured rates. No barrier of a metal precursor, or on a nitride, was checked. As a rough test of energies, one molecule's ligand exchanges in r²SCAN+rVV10 released this share of a whole cycle's measured heat, which includes the film's condensation: 72% for Al₂O₃. RPBE has no dispersion term, so can put a state that dispersion binds, as it does a large adsorbed molecule, far too high. The methods' agreement is therefore also counted without it. A value “on a cluster” is a hybrid's on the slab, corrected to the named method on a cluster that is cut from it, and so isn't independent of that hybrid's."], "members": [{"member": "amorphous SiO₂ with 4.1 OH per nm²", "note": "Its own record lists a doubt. It lies at whichever site of one amorphous patch its own search chose, so a difference from another member can be that of their sites.", "r²SCAN+rVV10": -0.12, "CCSD(T) on a cluster": 0.04, "HSE06-D3(BJ)": 0.06, "rev-vdW-DF2": -0.03, "RPBE": 0.35, "ωB97M-V": 0.01}, {"member": "α-cristobalite SiO₂(101) with 4.9 single silanols per nm²", "note": "Its own record lists a doubt.", "r²SCAN+rVV10": 0.04, "CCSD(T) on a cluster": 0.26, "HSE06-D3(BJ)": 0.26, "rev-vdW-DF2": 0.17, "RPBE": 1.01, "ωB97M-V": 0.22}], "agreement": {"margin": 0.03, "all methods but CCSD(T) on a cluster and RPBE": {"on_each_member's_sign": {"agree": 1, "disagree": 1}, "on_each_pair's_order": {"agree": 1, "disagree": 0}}, "all methods": {"on_each_member's_sign": {"agree": 1, "disagree": 1}, "on_each_pair's_order": {"agree": 1, "disagree": 0}}, "HSE06-D3(BJ) against r²SCAN+rVV10": {"on_each_member's_sign": {"agree": 1, "disagree": 1}, "on_each_pair's_order": {"agree": 1, "disagree": 0}, "mean_difference": 0.2, "mean_absolute_difference_as_percent_of_the_mean_size": 250.0, "mean_absolute_difference_in_changes_between_members_as_percent_of_their_mean_size": 25.0}, "rev-vdW-DF2 against r²SCAN+rVV10": {"on_each_member's_sign": {"agree": 1, "disagree": 0, "too_close_to_tell": 1}, "on_each_pair's_order": {"agree": 1, "disagree": 0}, "mean_difference": 0.11, "mean_absolute_difference_as_percent_of_the_mean_size": 137.5, "mean_absolute_difference_in_changes_between_members_as_percent_of_their_mean_size": 25.0}, "ωB97M-V against r²SCAN+rVV10": {"on_each_member's_sign": {"agree": 1, "disagree": 0, "too_close_to_tell": 1}, "on_each_pair's_order": {"agree": 1, "disagree": 0}, "mean_difference": 0.155, "mean_absolute_difference_as_percent_of_the_mean_size": 193.8, "mean_absolute_difference_in_changes_between_members_as_percent_of_their_mean_size": 31.2}, "CCSD(T) on a cluster against r²SCAN+rVV10": {"on_each_member's_sign": {"agree": 1, "disagree": 1}, "on_each_pair's_order": {"agree": 1, "disagree": 0}, "mean_difference": 0.19, "mean_absolute_difference_as_percent_of_the_mean_size": 237.5, "mean_absolute_difference_in_changes_between_members_as_percent_of_their_mean_size": 37.5}, "RPBE against r²SCAN+rVV10": {"on_each_member's_sign": {"agree": 1, "disagree": 1}, "on_each_pair's_order": {"agree": 1, "disagree": 0}, "mean_difference": 0.72, "mean_absolute_difference_as_percent_of_the_mean_size": 900.0, "mean_absolute_difference_in_changes_between_members_as_percent_of_their_mean_size": 312.5}}}, {"quantity": "the adsorption energy, in eV", "methods_and_checks": ["Plane-wave PAW DFT on slabs in the DFT code, with no zero-point terms. A learned potential proposed the structures, r²SCAN+rVV10 converged them, and any other method is a single point on those. This sort of step missed our check against measurements. Against 4 measured apparent activation energies, of silanes with silica's OH and of water with Al–CH₃, with zero-point terms added, r²SCAN+rVV10 was off by 0.27 eV on average (31% of their mean size), and too low in 2. On the same structures the error was 0.26 eV (30%) in HSE06-D3(BJ), 0.28 eV (33%) in rev-vdW-DF2, 0.48 eV (56%) in RPBE. Of 5 differences over 0.3 eV between those cases, r²SCAN+rVV10 had the right sign in 3, and was off by 0.45 eV (55%) on average. One reference was measured in supercritical CO₂, and one is our slope through two measured rates. No barrier of a metal precursor, or on a nitride, was checked. As a rough test of energies, one molecule's ligand exchanges in r²SCAN+rVV10 released this share of a whole cycle's measured heat, which includes the film's condensation: 72% for Al₂O₃. RPBE has no dispersion term, so can put a state that dispersion binds, as it does a large adsorbed molecule, far too high. The methods' agreement is therefore also counted without it. A value “on a cluster” is a hybrid's on the slab, corrected to the named method on a cluster that is cut from it, and so isn't independent of that hybrid's."], "members": [{"member": "amorphous SiO₂ with 4.1 OH per nm²", "note": "Its own record lists a doubt. It lies at whichever site of one amorphous patch its own search chose, so a difference from another member can be that of their sites.", "r²SCAN+rVV10": -0.55, "CCSD(T) on a cluster": -0.47, "HSE06-D3(BJ)": -0.51, "rev-vdW-DF2": -0.49, "RPBE": -0.1, "ωB97M-V": -0.47}, {"member": "α-cristobalite SiO₂(101) with 4.9 single silanols per nm²", "note": "Its own record lists a doubt.", "r²SCAN+rVV10": -0.8, "CCSD(T) on a cluster": -0.71, "HSE06-D3(BJ)": -0.74, "rev-vdW-DF2": -0.71, "RPBE": -0.16, "ωB97M-V": -0.7}], "agreement": {"margin": 0.03, "all methods but CCSD(T) on a cluster and RPBE": {"on_each_member's_sign": {"agree": 2, "disagree": 0}, "on_each_pair's_order": {"agree": 1, "disagree": 0}}, "all methods": {"on_each_member's_sign": {"agree": 2, "disagree": 0}, "on_each_pair's_order": {"agree": 1, "disagree": 0}}, "HSE06-D3(BJ) against r²SCAN+rVV10": {"on_each_member's_sign": {"agree": 2, "disagree": 0}, "on_each_pair's_order": {"agree": 1, "disagree": 0}, "mean_difference": 0.05, "mean_absolute_difference_as_percent_of_the_mean_size": 7.4, "mean_absolute_difference_in_changes_between_members_as_percent_of_their_mean_size": 8.0}, "rev-vdW-DF2 against r²SCAN+rVV10": {"on_each_member's_sign": {"agree": 2, "disagree": 0}, "on_each_pair's_order": {"agree": 1, "disagree": 0}, "mean_difference": 0.075, "mean_absolute_difference_as_percent_of_the_mean_size": 11.1, "mean_absolute_difference_in_changes_between_members_as_percent_of_their_mean_size": 12.0}, "ωB97M-V against r²SCAN+rVV10": {"on_each_member's_sign": {"agree": 2, "disagree": 0}, "on_each_pair's_order": {"agree": 1, "disagree": 0}, "mean_difference": 0.09, "mean_absolute_difference_as_percent_of_the_mean_size": 13.3, "mean_absolute_difference_in_changes_between_members_as_percent_of_their_mean_size": 8.0}, "CCSD(T) on a cluster against r²SCAN+rVV10": {"on_each_member's_sign": {"agree": 2, "disagree": 0}, "on_each_pair's_order": {"agree": 1, "disagree": 0}, "mean_difference": 0.085, "mean_absolute_difference_as_percent_of_the_mean_size": 12.6, "mean_absolute_difference_in_changes_between_members_as_percent_of_their_mean_size": 4.0}, "RPBE against r²SCAN+rVV10": {"on_each_member's_sign": {"agree": 2, "disagree": 0}, "on_each_pair's_order": {"agree": 1, "disagree": 0}, "mean_difference": 0.545, "mean_absolute_difference_as_percent_of_the_mean_size": 80.7, "mean_absolute_difference_in_changes_between_members_as_percent_of_their_mean_size": 76.0}}}, {"quantity": "the reaction energy, in eV", "methods_and_checks": ["Plane-wave PAW DFT on slabs in the DFT code, with no zero-point terms. A learned potential proposed the structures, r²SCAN+rVV10 converged them, and any other method is a single point on those. This sort of step missed our check against measurements. Against 4 measured apparent activation energies, of silanes with silica's OH and of water with Al–CH₃, with zero-point terms added, r²SCAN+rVV10 was off by 0.27 eV on average (31% of their mean size), and too low in 2. On the same structures the error was 0.26 eV (30%) in HSE06-D3(BJ), 0.28 eV (33%) in rev-vdW-DF2, 0.48 eV (56%) in RPBE. Of 5 differences over 0.3 eV between those cases, r²SCAN+rVV10 had the right sign in 3, and was off by 0.45 eV (55%) on average. One reference was measured in supercritical CO₂, and one is our slope through two measured rates. No barrier of a metal precursor, or on a nitride, was checked. As a rough test of energies, one molecule's ligand exchanges in r²SCAN+rVV10 released this share of a whole cycle's measured heat, which includes the film's condensation: 72% for Al₂O₃. RPBE has no dispersion term, so can put a state that dispersion binds, as it does a large adsorbed molecule, far too high. The methods' agreement is therefore also counted without it. A value “on a cluster” is a hybrid's on the slab, corrected to the named method on a cluster that is cut from it, and so isn't independent of that hybrid's."], "members": [{"member": "amorphous SiO₂ with 4.1 OH per nm²", "note": "Its own record lists a doubt. It lies at whichever site of one amorphous patch its own search chose, so a difference from another member can be that of their sites.", "r²SCAN+rVV10": -0.3, "CCSD(T) on a cluster": -0.25, "HSE06-D3(BJ)": -0.21, "rev-vdW-DF2": -0.23, "RPBE": -0.71, "ωB97M-V": -0.26}, {"member": "α-cristobalite SiO₂(101) with 4.9 single silanols per nm²", "note": "Its own record lists a doubt.", "r²SCAN+rVV10": -0.52, "HSE06-D3(BJ)": -0.47, "rev-vdW-DF2": -0.42, "RPBE": -0.77, "ωB97M-V": -0.5}], "agreement": {"margin": 0.03, "all methods but CCSD(T) on a cluster and RPBE": {"on_each_member's_sign": {"agree": 2, "disagree": 0}, "on_each_pair's_order": {"agree": 1, "disagree": 0}}, "all methods": {"on_each_member's_sign": {"agree": 2, "disagree": 0}, "on_each_pair's_order": {"agree": 1, "disagree": 0}}, "HSE06-D3(BJ) against r²SCAN+rVV10": {"on_each_member's_sign": {"agree": 2, "disagree": 0}, "on_each_pair's_order": {"agree": 1, "disagree": 0}, "mean_difference": 0.07, "mean_absolute_difference_as_percent_of_the_mean_size": 17.1, "mean_absolute_difference_in_changes_between_members_as_percent_of_their_mean_size": 18.2}, "rev-vdW-DF2 against r²SCAN+rVV10": {"on_each_member's_sign": {"agree": 2, "disagree": 0}, "on_each_pair's_order": {"agree": 1, "disagree": 0}, "mean_difference": 0.085, "mean_absolute_difference_as_percent_of_the_mean_size": 20.7, "mean_absolute_difference_in_changes_between_members_as_percent_of_their_mean_size": 13.6}, "ωB97M-V against r²SCAN+rVV10": {"on_each_member's_sign": {"agree": 2, "disagree": 0}, "on_each_pair's_order": {"agree": 1, "disagree": 0}, "mean_difference": 0.03, "mean_absolute_difference_as_percent_of_the_mean_size": 7.3, "mean_absolute_difference_in_changes_between_members_as_percent_of_their_mean_size": 9.1}, "RPBE against r²SCAN+rVV10": {"on_each_member's_sign": {"agree": 2, "disagree": 0}, "on_each_pair's_order": {"agree": 1, "disagree": 0}, "mean_difference": -0.33, "mean_absolute_difference_as_percent_of_the_mean_size": 80.5, "mean_absolute_difference_in_changes_between_members_as_percent_of_their_mean_size": 72.7}}}]}